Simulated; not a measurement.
{"formula": "Y6Mn2In", "space_group": "Immm", "property": "orbital make-up of the electronic states", "method": {"name": "r²SCAN, with Löwdin's projections of the states", "program": "our DFT code", "known_error": "In our tests on 61 crystals, our DFT code and VASP agreed within 0.05 eV on a centre and 1 point on a share nine times in ten, but another choice of orbitals often changes a share by 10 to 60% of itself, and typically moves a centre by 0.1 eV, or by 0.3 for an early metal's d and 0.7 for a metal's p."}, "notes": ["Our DFT code projects the states on free atoms' orbitals, made orthogonal by Löwdin's method, and our own script averages over energy, so counts and shares are approximate.", "A shell's centre is the mean energy of the middle 80% of its filled states, over all its element's atoms, and its marks are the means around their 10% and 90% points. Its count includes its share of the bonds, so a formally empty shell has one too.", "Energies are from the Fermi level, and states are counted down to −12 eV, or −17 for Y 4d, In 5s and In 5p. A shell may have gaps between its marks, so its centre is a mean and needn't be a level. Weight in a distant band can pull a mark far out, and the centre too.", "Densities of states are of both spins, and are converged to about 5%, except beside narrow peaks and in dips. Those at the Fermi level are averaged over about 0.1 eV, so beside a steep edge they take in its tail.", "The rest of the states lies in shells that aren't named, such as most elements' outer s, or in no orbital, as between the atoms. Most metals' empty p shells aren't projected on, so their neighbours' counts and shares take in part of that weight.", "The d shell of Y is wide enough to take in part of the neighbours' states, so its weight in the filled states and at the Fermi level can be too high.", "These states are calculated without spin–orbit coupling, which would split In 5p.", "The remaining notes are on the crystal's structure and ground state.", "r²SCAN can give a metal moments that are too large, or that the real one lacks, and can choose the wrong order."], "caution": "The crystal's structure or ground state is in some doubt; see the notes after the results.", "structure": {"cell": {"a": 9.978, "b": 9.738, "c": 10.24}, "sites": [["Y", "8l", 0, 0.2898, 0.2391], ["Y", "8m", 0.2155, 0, 0.1832], ["Y", "8n", 0.2781, 0.3134, 0], ["Mn", "4g", 0, 0.1291, 0], ["Mn", "4i", 0, 0, 0.3748], ["In", "2b", 0, 0.5, 0.5], ["In", "2d", 0.5, 0, 0.5]], "relaxed_in": "r²SCAN", "starting_structure": "a calculated one from the Alexandria database"}, "values": {"filled_shells": {"Y 4d": {"electrons_per_atom": 2.1, "centre_eV": -1.22, "lower_mark_eV": -3.2, "upper_mark_eV": -0.3}, "Mn 3d": {"electrons_per_atom": 5.6, "centre_eV": -2.92, "lower_mark_eV": -3.5, "upper_mark_eV": -0.9}, "In 5s": {"electrons_per_atom": 1.2, "centre_eV": -5.64, "lower_mark_eV": -6.2, "upper_mark_eV": -3.4}, "In 5p": {"electrons_per_atom": 2.7, "centre_eV": -1.63, "lower_mark_eV": -3.2, "upper_mark_eV": -0.5}}, "states_at_the_fermi_level_per_eV_per_atom": 0.83, "mean_states_per_eV_per_atom_in_ranges_from_the_fermi_level": {"−1.5 to 0 eV": 0.99, "−0.3 to 0 eV": 0.81, "0 to 0.3 eV": 0.83, "0 to 1.5 eV": 1.14}, "shares_at_the_fermi_level_percent": {"Y 4d": 65, "Mn 3d": 15, "In 5p": 4, "the rest": 16}, "states_at_the_fermi_level_per_eV_per_atom_of_its_element": {"Y 4d": 0.81, "Mn 3d": 0.56, "In 5s": 0.014, "In 5p": 0.29}}, "ground_state": {"method": "r²SCAN", "program": "our DFT code", "energy_above_hull_meV_per_atom": 42, "magnetic_order": "antiferromagnetic"}, "notes_on_the_results": {"notes": ["Within 1.5 eV of the Fermi level the density of states, per eV and atom and averaged over about 0.1 eV, is highest (1.68) at the upper end of that range. Within 1.5 eV of the Fermi level it is lowest (0.58) at the lower end of that range.", "The remaining notes are on the crystal's structure and ground state.", "A non-collinear magnetic order, of which none was calculated, is likely to be lower.", "In its magnetic order, a distortion shifts atoms by up to 0.03 Å, which is averaged out in the structure that is given."]}, "run_times": {"this_property": ["Our DFT code, r²SCAN single point with density of states (36 atoms, 75 k-points, 320-point k-mesh for the density of states, spin-polarised): 5.6 min on 16 vCPUs (AMD EPYC)."]}}